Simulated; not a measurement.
{"formula": "Mg2HgZnS4", "space_group": "I-42m", "property": "point defect", "of": {"defect": "Li on Mg's site"}, "method": {"name": "HSE06 supercell at one k-point, with the atoms held where r²SCAN left them after a search in PBEsol, and corrected for its size", "program": "VASP 6.6.1, with our DFT code for the band gap and the permittivities, and pydefect 0.10.1 for the correction"}, "notes": ["Charges from +3 to −1 were calculated, in a supercell of 48 atoms whose images lie 10.6 Å apart. There, at one mean-value k-point, away from Γ, VASP relaxed 14 defect structures with PBEsol, and then, with r²SCAN, the best at each charge that the defect held. A relaxation stops, often at its first step in the second functional, once it is predicted to gain under 4 meV more in the first or 8 meV in the second, and that gain is counted. One that runs out of steps may have up to 50 meV left. The size correction (after Kumagai and Oba) uses a static permittivity of 9.2 to 9.3 by axis.", "VASP then ran HSE06 on four of the defect's structures and on the perfect cell, with the atoms held. Those are the states that were stable in r²SCAN or might become so, and the hybrid hasn't tested any other charge. The valence-band top is the perfect cell's highest level, moved by r²SCAN's step from its k-point to the true top, and the gap of 2.8 eV is HSE06's by our DFT code. These values leave out spin–orbit coupling, which hardly changes the ground state's gap.", "This Li has no valence electron left to give once the defect's charge is −1, so at +1 the further holes are on the host's atoms. Only the nearest neighbours are listed, so longer bonds may be left out.", "The remaining notes are on the crystal's structure and ground state.", "The gap in r²SCAN is typically 20 to 30% too narrow, by our tests."], "caution": "Some of these results are doubtful; see the notes after them.", "values": {"host_band_gap_eV": 2.79, "stable_charges": [1, -1], "transition_levels": [{"charges": "+1/-1", "above_valence_band_eV": 0.77, "below_conduction_band_eV": 2.02}]}, "structure": {"cell": {"a": 5.691, "c": 11.155}, "sites": [["Mg", "4d", 0, 0.5, 0.25], ["Hg", "2a", 0, 0, 0], ["Zn", "2b", 0, 0, 0.5], ["S", "8i", 0.2326, 0.2326, 0.374]], "relaxed_in": "r²SCAN", "starting_structure": "a calculated one from the Alexandria database"}, "ground_state": {"method": "r²SCAN", "program": "our DFT code", "energy_above_hull_meV_per_atom": 29, "magnetic_order": "none"}, "notes_on_the_results": {"notes": ["As the Fermi level rises through the gap, the defect's charge goes from +1 to −1. (+1/−1) lies 0.77 eV above the valence-band top and 2.02 eV below the conduction-band bottom. It takes more than one electron at once (negative U), and there the charge 0 lies 0.50 eV higher.", "Counting from the valence-band top, the study from r²SCAN's energies, in the same gap, has (+1/−1) at 0.66 eV.", "At a charge of −1, it has 4 S at 2.39 to 2.42 Å, where Mg had 4 S at 2.45 Å. At a charge of +1, it has 4 S at 2.28 to 2.40 Å, where Mg had 4 S at 2.45 Å, and lies 0.4 Å off the site, and one S atom has moved 1.1 Å off its site, and two S have formed a bond of 2.11 Å.", "HSE06 often makes so wide a gap too narrow, by a few tenths of an eV or, in the widest, by over 2 eV, so levels may lie further from one edge or both than is given, and one just inside the true gap may be missed."], "on_the_method": {"known_error": "Only two deep acceptors' levels were checked, which were 0.06 and 0.13 eV deeper than measured."}}, "run_times": {"this_property": ["Our DFT code, r²SCAN single point (8 atoms, 75 k-points): 4 s on 4 vCPUs (AMD EPYC).", "Our DFT code, HSE06 single point (8 atoms, 75 k-points): 25 s on 16 vCPUs (AMD EPYC).", "Our DFT code, r²SCAN single point with band energies (8 atoms, 5×5×5 k-mesh, bands at 4 k-points): 6 s on 4 vCPUs (AMD EPYC).", "Our DFT code, r²SCAN DFPT Γ-point phonons, permittivity and Born charges with their ground state (8 atoms, 75 k-points, further k-points of its own for the field's response): 23 s on 16 vCPUs (AMD EPYC).", "pydefect, finite-size charge corrections, 21 runs: 2 to 5 s each on 4 vCPUs (AMD EPYC), summing to 52 s.", "Its runs, timed or not, include those on the perfect crystal, and the semilocal search for the defect's structures."]}}